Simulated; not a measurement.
{"formula": "CaMnSi2O6", "space_group": "C2/c", "property": "effective masses", "method": {"name": "r²SCAN+U without spin–orbit coupling or phonons, as the bare bands' conductivity masses, averaged over each edge's carriers at 300 K", "program": "The DFT code and BoltzTraP2 26.3.1"}, "notes": ["A carrier's mass is the harmonic mean over directions.", "The distance to the next band is the least at one k-point, among the states within 0.1 eV of the edge.", "The moments are held in their order, which a real crystal may have lost at 300 K. Another order, even of nearly the same energy, can halve or double a heavy mass.", "Values are capped at 50 mₑ. A heavier mass is only rough, and the interpolation's noise can make it far too light.", "These masses can depend strongly on the U, and with the same U two codes differed by a quarter in one of our tests. Real carriers in such a crystal may hop as small polarons, which are left out.", "Coordinates of k are in the reciprocal axes of the conventional cell.", "The remaining notes are on the crystal's structure and ground state.", "In our tests on oxides of divalent Mn or Ni, the gap in r²SCAN with a U was mostly too narrow, by up to 1.8 eV.", "r²SCAN+U can choose the wrong magnetic order, or give one to a crystal that really has none."], "caution": "Some of these results are doubtful; see the notes after them.", "structure": {"cell": {"a": 9.952, "b": 9.127, "c": 5.287, "beta": 105.08}, "sites": [["Ca", "4e", 0, 0.1987, 0.25], ["Mn", "4e", 0, 0.5951, 0.25], ["Si", "8f", 0.2125, 0.092, 0.7619], ["O", "8f", 0.1206, 0.4067, 0.1548], ["O", "8f", 0.1367, 0.2434, 0.6703], ["O", "8f", 0.1519, 0.0191, 0.0012]], "relaxed_in": "r²SCAN+U (U = 1.7 eV on Mn)", "starting_structure": "a measured one from the Crystallography Open Database"}, "values": {"electron_mass_mₑ": 0.45, "electron_masses_by_direction_mₑ": {"at 34° from c": 0.42, "along b": 0.45, "at 34° from the normal to the bc plane": 0.47}, "electron_density_of_states_mass_mₑ": 0.44, "effective_density_of_conduction_states_at_300_K_per_cm3": 7.3e+18, "conduction_bottom_at": "Γ", "distance_to_the_next_conduction_band_of_its_spin_eV": 1.32, "hole_mass_mₑ": 5.2, "hole_masses_by_direction_mₑ": {"along a": 3.2, "along b": 3.8, "normal to the ab plane": "over 50"}, "hole_density_of_states_mass_mₑ": 8.8, "effective_density_of_valence_states_at_300_K_per_cm3": 6.6e+20, "valence_top_at": "zone-boundary point k = (1, 0, 0)", "distance_to_the_next_valence_band_of_its_spin_eV": 0.02}, "ground_state": {"method": "r²SCAN+U", "program": "dft", "energy_above_hull_meV_per_atom": 0, "magnetic_order": "antiferromagnetic"}, "notes_on_the_results": {"notes": ["Holes, whose edge lies at the zone-boundary point k = (1, 0, 0): 3.16 mₑ along a, 3.84 along b and 240 normal to the ab plane, with a harmonic mean of 5.16. Their density-of-states mass, with all bands and valleys, is 8.81 mₑ. At the edge's own wavevector, the next band of its spin lies 0.07 eV lower. Among the states within 0.1 eV of the edge, that vertical distance falls to about 0.02 eV."], "on_the_method": {"known_error": "We have no test on magnets or on bands as narrow as its holes', whose masses depend strongly on the functional and the U, and whose real carriers often hop as small polarons."}}, "run_times": {"this_property": ["r²SCAN+U single point with band energies, 6 runs (20 atoms, 180 k-points, spin-polarised): from 61 s (bands at 1 k-point) to 2.7 min (bands at 301 k-points) on 16 vCPUs, summing to 10 min.", "BoltzTraP2, band interpolation and Boltzmann transport (20 atoms, 6 bands, 458 irreducible k-points): 7 s on 4 vCPUs (Intel Xeon).", "Together these used 2.8 vCPU-hours."]}}